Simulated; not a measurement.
{"formula": "CaFeOS", "space_group": "P6_3mc", "property": "relaxed structure and formation energy", "method": {"name": "r²SCAN", "program": "dft", "known_error": "On compounds other than oxides and halides in our tests, it missed measured formation enthalpies by 0.06 eV per atom and volumes by 1.6% on average. Its competing phases and elements may have used one too. Put on one zero, their energies agreed within 0.13 meV per atom in nine of ten, but about one magnetic run in fifty ended in another state."}, "notes": ["A learned potential took the relaxation's first steps, and DFT finished it. No distortion of lower symmetry was looked for, except any that an order of spins or orbitals brings, so the crystal may be unstable against one.", "The hull is built from a list of measured and predicted phases of these elements, in the same method. Most of those were relaxed by a learned potential and then loosely by DFT, which in a few left the potential's cell as it was.", "In our tests the cohesive energies of 22 transition metals missed by 0.4 eV per atom on average, and a compound carries its elements' errors in proportion.", "Our list of phases has no other structure of this formula, so none was compared.", "Its gap is called direct or indirect in the zone of the magnetic cell, which is twice as large as the crystal's primitive cell and folds its bands.", "r²SCAN can choose the wrong magnetic order, or give one to a crystal that really has none.", "r²SCAN puts the magnetic metals Cr, Fe and Co too low in energy beside many of their compounds, so this crystal's energy above the hull may be too high."], "caution": "Some of these results are doubtful; see the notes after them.", "structure": {"cell": {"a": 3.753, "c": 11.154}, "sites": [["Ca", "2b", "1/3", "2/3", 0], ["Fe", "2a", 0, 0, 0.2342], ["O", "2a", 0, 0, 0.0678], ["S", "2b", "1/3", "2/3", 0.3164]], "relaxed_in": "r²SCAN", "before_relaxation": {"source": "a measured one from the Crystallography Open Database", "space_group": "P6_3mc", "cell": {"a": 3.752, "c": 11.349}, "sites": [["Ca", "2b", "1/3", "2/3", 0], ["Fe", "2a", 0, 0, 0.2331], ["O", "2a", 0, 0, 0.0685], ["S", "2b", "1/3", "2/3", 0.3211]]}}, "values": {"formation_energy_eV_per_atom": -1.903, "energy_above_hull_meV_per_atom": 44, "cohesive_energy_eV_per_atom": 5.04, "band_gap_eV": 0.67, "gap_is_direct": false, "least_direct_gap_eV": 0.85, "density_g_per_cm3": 3.51, "volume_Å3_per_atom": 17.01, "magnetic_order": "antiferromagnetic", "kind_of_order_is_decided_in_this_method": true, "net_moment_μB_per_formula_unit": 0.0, "dimensions_of_bonding": 3, "is_polar": true, "nearest_neighbours_Å": {"Fe–O": 1.86, "Ca–O": 2.29, "Fe–S": 2.35}, "neighbours": {"Ca": "3 O at 2.29 Å and 3 S at 2.98 Å [CaO₃S₃ octahedron, angles 78 to 110°; 1 more S at 3.53 Å]", "Fe": "1 O at 1.86 Å and 3 S at 2.35 Å [FeOS₃ tetrahedron, angles 106 to 113°]", "O": "1 Fe at 1.86 Å and 3 Ca at 2.29 Å", "S": "3 Fe at 2.35 Å and 3 Ca at 2.98 Å"}, "shortest_distances_of_other_pairs_Å": {"Ca–Fe": 3.39, "Ca–Ca": 3.75, "Fe–Fe": 3.75}, "lowest_mixture_of_other_formulas": [{"formula": "CaS", "space_group": "Fm-3m", "share_of_atoms": 0.5, "formation_energy_eV_per_atom": -2.461, "structure_is_from": "the Materials Project"}, {"formula": "Fe3O4", "space_group": "Fd-3m", "share_of_atoms": 0.438, "formation_energy_eV_per_atom": -1.639, "structure_is_from": "the Materials Project"}, {"formula": "Fe", "share_of_atoms": 0.062}], "energy_above_that_mixture_meV_per_atom": 44}, "measured": ["Measured at 293 K: a = 3.752 Å and c = 11.349 Å (Delacotte et al., Inorganic Chemistry, 2015; COD 4343381). The relaxed volume is 1.7% smaller. In the measured cell, the relaxed fractional coordinates put every atom within 0.05 Å of its measured place.", "Measured: band gap 1.43 eV (polar hexagonal layered, CaZnOS type, powder, diffuse reflectance UV-visible spectroscopy).", "Measured: volume 17.29 Å³/atom (293 K, diffraction)."], "notes_on_the_results": {"notes": ["Through its 3 O and 3 S, Ca shares edges with 6 Ca and 3 Fe, and corners with 6 Fe. Through its 1 O and 3 S, Fe shares edges with 3 Ca, and corners with 6 Ca and 6 Fe (Fe–S–Fe 106°).", "The formation energy is relative to fcc Ca, ferromagnetic bcc Fe, O₂ molecules and orthorhombic S₈.", "The relaxed crystal is itself among the listed phases, one from the Materials Project, and the Materials Project or the COD lists a sample in its space group.", "In its magnetic order, a distortion shifts atoms by up to 0.08 Å, which is averaged out in the structure that is given.", "Without a U, the gap in r²SCAN of a compound with moments on an open d shell can be several times too narrow."]}, "run_times": {"relaxation_and_ground_state": ["r²SCAN single point, 6 runs (8 atoms, spin-polarised): from 14 s (72 k-points) to 41 s (484 k-points, light settings) on 4 vCPUs (AMD EPYC), summing to 3.1 min.", "r²SCAN single point (16 atoms, 242 k-points, spin-polarised, light settings): 9 s on 16 vCPUs (AMD EPYC).", "r²SCAN relaxation (8 atoms, 400 k-points, spin-polarised, 8 steps): 68 s on 16 vCPUs (AMD EPYC).", "r²SCAN single point (8 atoms, 484 k-points, light settings): 9 s on 4 vCPUs (AMD EPYC).", "r²SCAN single point, 13 runs (spin-polarised): from 16 s (16 atoms, 216 k-points, light settings) to 89 s (32 atoms, 144 k-points) on 16 vCPUs (AMD EPYC), summing to 8.6 min.", "r²SCAN relaxation, 4 runs (spin-polarised): from 15 s (16 atoms, 72 k-points, 6 steps) to 61 s (32 atoms, 36 k-points, 6 steps) on 16 vCPUs (AMD EPYC), summing to 1.9 min.", "r²SCAN single point with band energies, 3 runs (16 atoms, 288 k-points, spin-polarised): from 28 s (bands at 15 k-points) to 48 s (bands at 118 k-points) on 16 vCPUs (AMD EPYC), summing to 1.8 min.", "Together these used 3.8 vCPU-hours."]}}